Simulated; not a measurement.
{"formula": "BaNpO4(OH)·H2O", "space_group": "P-1", "property": "elastic stiffness", "method": {"name": "r²SCAN, from the stresses under strains of about 1% with the atoms relaxed, at 0 K", "program": "dft", "known_error": "In our tests of r²SCAN on semiconductors and insulators without moments, the bulk modulus was typically 6% from the measured one (167 crystals), and the shear modulus 4%, mostly too high (57)."}, "notes": ["The constants are the independent ones, in Voigt's notation, with x along a and y in the plane of a and b.", "The first three moduli are a polycrystal's, as Hill's means of Reuss's and Voigt's bounds, and they give the sound speeds and the Debye temperature. The hydrostatic bulk modulus is a single crystal's, in the limit of zero pressure. The minimum conductivity is Cahill's estimate of what vibrations alone would carry in the same solid fully disordered, at high temperature, and isn't the crystal's.", "An elastically stable crystal can still have unstable vibrations.", "The values leave out spin–orbit coupling.", "The remaining notes are on the crystal's structure and ground state.", "Where empty 5f levels set the gap, that in r²SCAN can be far narrower than a hybrid functional's, and we haven't tested it against measurement.", "With spin–orbit coupling a gap in r²SCAN is usually too narrow, so it needn't be nearer the real one than the gap without."], "values": {"bulk_modulus_GPa": 48.4, "shear_modulus_GPa": 21.3, "young_modulus_GPa": 55.8, "poisson_ratio": 0.31, "elastically_stable": true, "elastic_constants_GPa": {"C11": 83.0, "C12": 26.1, "C13": 45.6, "C22": 73.1, "C23": 38.6, "C33": 90.6, "C44": 23.6, "C55": 31.9, "C66": 18.6, "C14": -1.7, "C15": 14.4, "C16": 10.9, "C24": -2.4, "C25": 10.2, "C26": 0.0, "C34": -5.7, "C35": -2.8, "C36": -2.9, "C45": 1.3, "C46": 5.1, "C56": 0.0}, "density_g_per_cm3": 5.45, "hydrostatic_bulk_modulus_GPa": 44.9, "bulk_modulus_bounds_GPa": [44.9, 51.9], "shear_modulus_bounds_GPa": [18.8, 23.9], "universal_anisotropy_index": 1.5, "bulk_over_shear_modulus": 2.27, "young_moduli_along_x_y_z_GPa": [43.5, 52.5, 46.7], "linear_compressibilities_along_x_y_z_per_TPa": [10.7, 10.7, 0.86], "longitudinal_sound_speed_km_per_s": 3.76, "transverse_sound_speed_km_per_s": 1.98, "mean_sound_speed_km_per_s": 2.21, "debye_temperature_K": 279, "minimum_lattice_thermal_conductivity_W_per_m_K": 0.77}, "structure": {"cell": {"a": 6.79, "b": 7.009, "c": 7.406, "alpha": 89.58, "beta": 65.52, "gamma": 66.42}, "sites": [["Ba", "2i", 0.2089, 0.4601, 0.167], ["Np", "1a", 0, 0, 0], ["Np", "1h", 0.5, 0.5, 0.5], ["O", "2i", 0.0754, 0.2341, 0.9799], ["O", "2i", 0.2108, 0.4918, 0.54], ["O", "2i", 0.2475, 0.8418, 0.0712], ["O", "2i", 0.2938, 0.8658, 0.6585], ["O", "2i", 0.3207, 0.0808, 0.3245], ["O", "2i", 0.4648, 0.4384, 0.7554], ["H", "2i", 0.2667, 0.9543, 0.5612], ["H", "2i", 0.3443, 0.964, 0.2354], ["H", "2i", 0.4774, 0.061, 0.3121]], "relaxed_in": "r²SCAN", "starting_structure": "a calculated one from the Materials Project"}, "ground_state": {"method": "r²SCAN", "program": "dft", "energy_above_hull_meV_per_atom": 30, "magnetic_order": "none"}, "run_times": {"this_property": ["r²SCAN relaxation in a fixed cell for the elastic constants, 13 runs (22 atoms, 80 k-points): from 46 s (4 steps) to 2.3 min (13 steps) on 16 vCPUs (AMD EPYC), summing to 20 min."]}}